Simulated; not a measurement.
{"formula": "NbNiB2", "space_group": "Pnma", "property": "phonon spectrum", "method": {"name": "harmonic phonons by finite displacements in r²SCAN", "program": "The DFT code for the forces and phonopy 4.13 for the interpolation, with our own scripts for the force constants and sums", "known_error": "In our tests on crystals that r²SCAN makes metals without moments, the entropy at 298 K was typically 2% from the measured one and at worst 13% too low (13 crystals), the highest optical frequency at Γ, without any longitudinal shift, typically 4% and at worst 14% (14), and the zone's boundary wasn't tested."}, "notes": ["The force constants are from frozen waves at 12 distinct wavevectors, on a superlattice that is at least 11 Å across.", "The electrons are smeared by 0.15 eV, which weakens any anomaly that comes from the Fermi surface.", "The sums over the modes are given whether or not the crystal survives to each temperature, and leave out anharmonicity, thermal expansion and the electrons' part.", "The k-points can move a metal's low modes far: in our tests a denser mesh raised one by half in one metal, and made a large imaginary one real in another.", "An instability that the Fermi surface causes between the calculated wavevectors could be missed, as could a weak one to a uniform strain.", "The Debye temperature is that of a Debye spectrum with the same mean frequency, and can lie far from the usual one, which rests on the sound waves.", "The dispersion's lines are in the reciprocal axes of the conventional cell, and run from Γ up to the wave that doubles the primitive cell. A point with * is interpolated, which is least sure for the lowest branches, and can make a real mode imaginary.", "Wavevectors q are in the reciprocal axes of the conventional cell."], "values": {"has_imaginary_modes": false, "highest_frequency_cm-1": 753, "optical_frequencies_at_gamma_cm-1": [142, 145, 176, 180, 187, 190, 192, 209, 209, 214, 221, 228, 235, 252, 254, 256, 265, 266, 273, 299, 308, 419, 426, 431, 441, 487, 495, 508, 534, 534, 540, 544, 547, 579, 582, 583, 614, 690, 700, 707, 707, 726, 735, 736, 738], "frequencies_at_zone_boundary_cm-1": {"q = (0, 0, 1/2)": [87, 87, 107, 107, 158, 158, 168, 168, 196, 196, 200, 200, 221, 221, 236, 236, 251, 251, 252, 252, 267, 267, 313, 313, 426, 426, 432, 432, 497, 497, 515, 515, 539, 539, 549, 549, 574, 574, 606, 606, 694, 694, 708, 708, 729, 729, 737, 737], "q = (1/2, 0, 0)": [113, 113, 134, 134, 168, 168, 182, 182, 189, 189, 214, 214, 219, 219, 232, 232, 240, 240, 256, 256, 257, 257, 303, 303, 423, 423, 438, 438, 492, 492, 510, 510, 533, 533, 550, 550, 579, 579, 596, 596, 696, 696, 706, 706, 717, 717, 744, 744], "q = (0, 1/2, 1/2)": [142, 142, 181, 181, 202, 202, 205, 205, 212, 212, 218, 218, 225, 225, 232, 232, 258, 258, 264, 264, 284, 284, 284, 284, 521, 521, 522, 522, 527, 527, 530, 530, 537, 537, 544, 544, 612, 612, 616, 616, 658, 658, 678, 678, 729, 729, 746, 746], "q = (0, 1/2, 0)": [144, 144, 174, 174, 197, 197, 211, 211, 217, 217, 218, 218, 226, 226, 232, 232, 248, 248, 264, 264, 286, 286, 287, 287, 515, 515, 518, 518, 525, 525, 531, 531, 539, 539, 551, 551, 614, 614, 615, 615, 661, 661, 674, 674, 731, 731, 746, 746], "q = (1/2, 0, 1/2)": [151, 151, 153, 153, 154, 154, 163, 163, 183, 183, 202, 202, 224, 224, 235, 235, 238, 238, 254, 254, 256, 256, 306, 306, 430, 430, 431, 431, 500, 500, 505, 505, 527, 527, 549, 549, 584, 584, 595, 595, 696, 696, 705, 705, 718, 718, 743, 743], "q = (1/2, 1/2, 0)": [151, 151, 151, 151, 198, 198, 198, 198, 213, 213, 213, 213, 222, 222, 222, 222, 253, 253, 253, 253, 289, 289, 289, 289, 515, 515, 515, 515, 529, 529, 529, 529, 548, 548, 548, 548, 614, 614, 614, 614, 673, 673, 673, 673, 741, 741, 741, 741], "q = (1/2, 1/2, 1/2)": [152, 152, 152, 152, 200, 200, 200, 200, 207, 207, 207, 207, 225, 225, 225, 225, 255, 255, 255, 255, 287, 287, 287, 287, 519, 519, 519, 519, 529, 529, 529, 529, 543, 543, 543, 543, 615, 615, 615, 615, 672, 672, 672, 672, 740, 740, 740, 740]}, "dispersion_cm-1": {"(ζ, 0, 0)": {"ζ = 0": [0, 0, 0, 142, 145, 176, 180, 187, 190, 192, 209, 209, 213, 221, 228, 235, 252, 254, 256, 265, 266, 273, 299, 308, 419, 426, 431, 441, 487, 495, 508, 534, 534, 540, 544, 547, 579, 582, 583, 614, 690, 700, 707, 707, 726, 735, 736, 738], "ζ = 1/4*": [61, 73, 109, 143, 156, 174, 176, 180, 183, 193, 213, 213, 216, 222, 227, 237, 247, 251, 255, 257, 264, 267, 300, 307, 420, 425, 433, 441, 488, 494, 511, 521, 529, 535, 550, 551, 580, 580, 585, 609, 691, 700, 706, 706, 719, 725, 741, 743], "ζ = 1/2": [113, 113, 134, 134, 168, 168, 182, 182, 189, 189, 214, 214, 219, 219, 232, 232, 240, 240, 256, 256, 257, 257, 303, 303, 423, 423, 438, 438, 492, 492, 510, 510, 533, 533, 550, 550, 579, 579, 596, 596, 696, 696, 706, 706, 717, 717, 744, 744]}, "(0, ζ, 0)": {"ζ = 0": [0, 0, 0, 142, 145, 176, 180, 187, 190, 192, 209, 209, 213, 221, 228, 235, 252, 254, 256, 265, 266, 273, 299, 308, 419, 426, 431, 441, 487, 495, 508, 534, 534, 540, 544, 547, 579, 582, 583, 614, 690, 700, 707, 707, 726, 735, 736, 738], "ζ = 1/4": [132, 134, 145, 162, 166, 174, 175, 192, 199, 199, 207, 215, 218, 226, 240, 246, 246, 247, 260, 260, 272, 281, 295, 300, 486, 495, 499, 500, 505, 522, 523, 525, 529, 538, 539, 541, 573, 573, 575, 596, 672, 677, 681, 690, 738, 743, 749, 752], "ζ = 1/2": [144, 144, 174, 174, 197, 197, 211, 211, 217, 217, 218, 218, 226, 226, 232, 232, 248, 248, 264, 264, 286, 286, 287, 287, 515, 515, 518, 518, 525, 525, 531, 531, 539, 539, 551, 551, 614, 614, 615, 615, 661, 661, 674, 674, 731, 731, 746, 746]}, "(0, 0, ζ)": {"ζ = 0": [0, 0, 0, 142, 145, 176, 180, 187, 190, 192, 209, 209, 213, 221, 228, 235, 252, 254, 256, 265, 266, 273, 299, 308, 419, 426, 431, 441, 487, 495, 508, 534, 534, 540, 544, 547, 579, 582, 583, 614, 690, 700, 707, 707, 726, 735, 736, 738], "ζ = 1/4*": [46, 56, 86, 121, 149, 157, 176, 189, 191, 202, 206, 209, 212, 220, 233, 233, 252, 253, 254, 257, 264, 273, 305, 312, 421, 427, 430, 439, 489, 502, 505, 528, 536, 540, 546, 548, 574, 578, 595, 612, 691, 698, 708, 708, 727, 733, 735, 738], "ζ = 1/2": [87, 87, 107, 107, 158, 158, 168, 168, 196, 196, 200, 200, 221, 221, 236, 236, 251, 251, 252, 252, 267, 267, 313, 313, 426, 426, 432, 432, 497, 497, 515, 515, 539, 539, 549, 549, 574, 574, 606, 606, 694, 694, 708, 708, 729, 729, 737, 737]}}, "density_of_states": {"bin_width_cm-1": 40, "percent_of_modes": [0, 0, 1, 5, 11, 16, 11, 5, 0, 0, 1, 2, 9, 13, 6, 2, 4, 4, 8]}, "mean_frequency_cm-1": 404, "mean_frequency_by_element_cm-1": {"Nb": 209, "Ni": 244, "B": 582}, "debye_temperature_of_the_mean_frequency_K": 775, "widest_gap_cm-1": 105, "branch_groups": [{"branches": 24, "range_cm-1": [0, 314], "kinetic_energy_percent": {"Nb": 49, "Ni": 48}}, {"branches": 12, "range_cm-1": [419, 555], "kinetic_energy_percent": {"B": 96}}, {"branches": 4, "range_cm-1": [568, 616], "kinetic_energy_percent": {"B": 97}}, {"branches": 4, "range_cm-1": [658, 708], "kinetic_energy_percent": {"B": 98}}, {"branches": 4, "range_cm-1": [716, 753], "kinetic_energy_percent": {"B": 99}}], "zero_point_energy_meV_per_atom": 75.2, "vibrational_free_energy_meV_per_atom": {"50 K": 75, "100 K": 74, "200 K": 68, "298 K": 55, "600 K": -20, "1000 K": -173}, "vibrational_entropy_J_per_K_mol_atoms": {"50 K": 0.4, "100 K": 2.9, "200 K": 9.7, "298 K": 16.0, "600 K": 30.5, "1000 K": 42.5}, "isochoric_heat_capacity_J_per_K_mol_atoms": {"50 K": 1.4, "100 K": 6.3, "200 K": 13.6, "298 K": 18.0, "600 K": 22.7, "1000 K": 24.1}, "isochoric_specific_heat_at_298_K_J_per_g_K": 0.415, "mean_on_site_force_constant_N_per_m": {"Nb": 263, "Ni": 232, "B": 224}, "rms_displacement_along_one_axis_at_298_K_Å": {"Nb": 0.049, "Ni": 0.055, "B": 0.062}, "rms_displacement_along_one_axis_at_0_K_Å": {"Nb": 0.031, "Ni": 0.036, "B": 0.054}, "rms_displacement_by_axis_at_298_K_Å": {"Nb": {"a": 0.053, "b": 0.047, "c": 0.048}, "Ni": {"a": 0.053, "b": 0.061, "c": 0.052}, "B": {"a": 0.063, "b": 0.06, "c": 0.063}}}, "structure": {"cell": {"a": 5.997, "b": 3.125, "c": 8.159}, "sites": [["Nb", "4c", 0.1321, 0.25, 0.1326], ["Ni", "4c", 0.4997, 0.25, 0.885], ["B", "4c", 0.1724, 0.25, 0.8314], ["B", "4c", 0.2391, 0.25, 0.4233]], "relaxed_in": "r²SCAN", "starting_structure": "a calculated one from the Materials Project"}, "ground_state": {"method": "r²SCAN", "program": "dft", "energy_above_hull_meV_per_atom": 0, "magnetic_order": "none"}, "notes_on_the_results": {"notes": ["The zone's boundary is listed only where a wave doubles the cell. The softest mode there has 56% of its kinetic energy on Nb, 33% on Ni and 11% on B, and moves the atoms mostly along a."]}, "run_times": {"this_property": ["r²SCAN single point, 89 runs: from 11 s (16 atoms, 576 k-points) to 9.4 min (64 atoms, 144 k-points) on 16 vCPUs, summing to 2.9 h.", "phonopy, phonon spectrum and thermal properties from given force constants (16 atoms): 2 s on 4 vCPUs (AMD EPYC).", "phonopy, phonon density of states from given force constants (16 atoms): 1 s on 4 vCPUs (AMD EPYC).", "phonopy, phonon dispersion from given force constants (16 atoms): 2 s on 4 vCPUs (AMD EPYC).", "Together these used 47 vCPU-hours."]}}